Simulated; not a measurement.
{"formula": "Sn(IO3)4", "space_group": "P-1", "property": "point defect", "of": {"defect": "Cr on Sn's site"}, "method": {"name": "HSE06 supercell at one k-point, with the atoms held where r²SCAN+rVV10 left them after a search in PBEsol, and corrected for its size", "program": "VASP 6.6.1, with our DFT code for the band gap and the permittivities, and pydefect 0.10.1 for the correction", "known_error": "Twelve levels of V to Ni in five semiconductors, none an oxide or halide, lay 0.2 eV too near the valence band on average and up to 0.75."}, "notes": ["Charges from +3 to −4 were calculated, in a supercell of 68 atoms whose images lie 10.3 Å apart. There, at one mean-value k-point, away from Γ, VASP relaxed 53 defect structures with PBEsol, and then, with r²SCAN+rVV10, the best at each charge that the defect held. A relaxation stops, often at its first step in the second functional, once it is predicted to gain under 4 meV more in the first or 8 meV in the second, and that gain is counted. One that runs out of steps may have up to 50 meV left. The size correction (after Kumagai and Oba) uses a static permittivity of 8.3 to 13.5 by axis.", "Only the nearest neighbours are listed, so longer bonds may be left out.", "The remaining notes are on the crystal's structure and ground state.", "The gap in r²SCAN+rVV10 is typically 20 to 30% too narrow, by our tests."], "caution": "Some of these results are doubtful; see the notes after them.", "structure": {"cell": {"a": 5.054, "b": 6.196, "c": 8.338, "alpha": 88.43, "beta": 88.81, "gamma": 89.26}, "sites": [["Sn", "1a", 0, 0, 0], ["I", "2i", 0.0142, 0.2946, 0.6544], ["I", "2i", 0.4969, 0.2293, 0.2598], ["O", "2i", 0.1435, 0.2515, 0.8605], ["O", "2i", 0.1585, 0.563, 0.6209], ["O", "2i", 0.2143, 0.0563, 0.2], ["O", "2i", 0.2672, 0.1377, 0.5533], ["O", "2i", 0.3057, 0.7996, 0.9261], ["O", "2i", 0.3479, 0.4818, 0.2094]], "relaxed_in": "r²SCAN+rVV10", "starting_structure": "a measured one from the Crystallography Open Database"}, "values": {"host_band_gap_eV": 4.21, "stable_charges": [1, 0, -1], "further_charges_may_be_stable": true, "transition_levels": [{"charges": "+1/0", "above_valence_band_eV": 0.75, "below_conduction_band_eV": 3.46}, {"charges": "0/-1", "above_valence_band_eV": 1.11, "below_conduction_band_eV": 3.1}]}, "ground_state": {"method": "r²SCAN+rVV10", "program": "our DFT code", "energy_above_hull_meV_per_atom": 4, "magnetic_order": "none"}, "notes_on_the_results": {"notes": ["VASP then ran HSE06 on eight of the defect's structures and on the perfect cell, with the atoms held. Those are the states that were stable in r²SCAN or might become so, with any other spin that lay lowest in PBEsol but that neither of the two could hold, and the hybrid hasn't tested any other charge. The valence-band top is the perfect cell's highest level, moved by r²SCAN's step from its k-point to the true top, and the gap of 4.2 eV is HSE06's by our DFT code. These values leave out spin–orbit coupling, which narrows the ground state's gap by 0.04 eV.", "The study in r²SCAN has these doubts. The closed shell at a charge of −2 came out unstable beside a stable open one, from whose structure it wasn't started. So a lower form or spin of it may have been missed, and its energy and levels aren't settled. The hybrid ran only on its structures, so a level beside a charge of −2 isn't settled here either.", "As the Fermi level rises through the gap, the defect's charge goes from +1 to 0, then −1. (+1/0) lies 0.75 eV above the valence-band top and 3.46 eV below the conduction-band bottom. (0/−1) lies 1.11 eV above the valence-band top and 3.10 eV below the conduction-band bottom.", "Counting from the valence-band top, the study from r²SCAN+rVV10's energies, in the same gap, has (+2/+1) at 0.64 eV; (+1/0) at 1.13 eV; (0/−1) at 1.62 eV; (−1/−3) at 3.97 eV; (−3/−4) at 4.13 eV. Not all of that study's levels are settled.", "At a charge of +1, with one unpaired electron and 75% of the atoms' spin on one Cr, it has 6 O at 1.59 to 2.10 Å, where Sn had 6 O at 2.05 Å. At a charge of 0, with two unpaired electrons and 89% of the atoms' spin on one Cr, it has 6 O at 1.88 to 1.95 Å, where Sn had 6 O at 2.05 Å. At a charge of −1, with three unpaired electrons and 96% of the atoms' spin on one Cr, it has 6 O at 1.97 Å, where Sn had 6 O at 2.05 Å.", "At a charge of +3, HSE06 leaves a force of 1.8 eV/Å, net of any in the perfect cell, on an atom of a localised state that misses being stable by 0.14 eV, so that state might gain up to some tenths of an eV by relaxing.", "At a charge of 0 and −2 at least one starting structure didn't settle, or rearranged the whole cell, and is left out. Where Cr has a partly filled d or f shell, its levels are less sure, since its structures and spins come from semilocal functionals, and a hybrid too can misplace such a shell.", "HSE06 often makes so wide a gap too narrow, by a few tenths of an eV or, in the widest, by over 2 eV, so levels may lie further from one edge or both than is given, and one just inside the true gap may be missed."]}, "run_times": {"this_property": ["Our DFT code, r²SCAN single point (17 atoms, 36 k-points): 15 s on 4 vCPUs (AMD EPYC).", "Our DFT code, r²SCAN single point (17 atoms, 144 k-points): 12 s on 16 vCPUs (AMD EPYC).", "Our DFT code, r²SCAN single point with band energies, 3 runs (17 atoms, 36 k-points): from 8 s (bands at 30 k-points) to 17 s (bands at 131 k-points) on 16 vCPUs (AMD EPYC), summing to 35 s.", "Our DFT code, HSE06 single point with band energies (17 atoms, 24 k-points, bands at 5 k-points): 77 s on 16 vCPUs (AMD EPYC).", "Our DFT code, r²SCAN single point with band energies (17 atoms, 72 k-points, bands at 4 k-points): 8 s on 16 vCPUs (AMD EPYC).", "Our DFT code, r²SCAN DFPT Γ-point phonons, permittivity and Born charges with their ground state (17 atoms, 36 k-points, further k-points of its own for the field's response): 36 s on 16 vCPUs (AMD EPYC).", "pydefect, finite-size charge corrections, 55 runs: 2 to 3 s each on 4 vCPUs, summing to 2.0 min.", "Its runs, timed or not, include those on the perfect crystal, and the semilocal search for the defect's structures."]}}